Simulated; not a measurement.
{"formula": "CaAg2Al", "space_group": "R-3m", "property": "relaxed structure and formation energy", "method": {"name": "r²SCAN", "program": "dft", "known_error": "On alloys and other crystals with few anions or none in our tests, it missed measured formation enthalpies by 0.05 eV per atom and volumes by 1.5% on average. Its competing phases and elements may have used any of our builds. Put on one zero, their energies agreed within 0.13 meV per atom in nine of ten, but about one magnetic run in fifty ended in another state."}, "notes": ["A learned potential took the relaxation's first steps, and DFT finished it. No distortion of lower symmetry was looked for, except any that an order of spins or orbitals brings, so the crystal may be unstable against one.", "The hull is built from a list of measured and predicted phases of these elements, in the same method. Most of those were relaxed by a learned potential and then loosely by DFT, which in a few left the potential's cell as it was.", "In our tests the cohesive energies of 22 transition metals missed by 0.4 eV per atom on average, and a compound carries its elements' errors in proportion.", "The states at the Fermi level are averaged over about 0.1 eV.", "The formation energy is relative to fcc Ca, fcc Ag and fcc Al."], "values": {"formation_energy_eV_per_atom": -0.245, "energy_above_hull_meV_per_atom": 51, "cohesive_energy_eV_per_atom": 3.1, "band_gap_eV": 0.0, "states_at_fermi_level_per_eV_per_atom": 0.39, "unenhanced_sommerfeld_coefficient_mJ_per_K2_per_mol_of_atoms": 0.92, "density_g_per_cm3": 5.3, "volume_Å3_per_atom": 22.13, "magnetic_order": "none", "dimensions_of_bonding": 3, "is_polar": false, "nearest_neighbours_Å": {"Ag–Al": 2.69, "Ca–Ag": 3.03}, "neighbours": {"Ca": "8 Ag (2 at 3.03 and 6 at 3.25 Å) and 6 Al at 3.60 Å", "Ag": "3 Al at 2.69 Å, 3 Ag at 2.86 Å and 4 Ca (1 at 3.03 and 3 at 3.25 Å)", "Al": "6 Ag at 2.69 Å and 6 Ca at 3.60 Å [distorted icosahedron]"}, "lowest_mixture_of_other_formulas": [{"formula": "Ca2Ag3Al", "space_group": "P6_3/mmc", "share_of_atoms": 0.5, "formation_energy_eV_per_atom": -0.317, "structure_is_from": "Alexandria"}, {"formula": "CaAg3Al2", "space_group": "Cmmm", "share_of_atoms": 0.5, "formation_energy_eV_per_atom": -0.275, "structure_is_by_analogy": true}], "energy_above_that_mixture_meV_per_atom": 51}, "structure": {"cell": {"a": 4.552, "c": 14.798}, "sites": [["Ca", "3a", 0, 0, 0], ["Ag", "6c", 0, 0, 0.2046], ["Al", "3b", 0, 0, 0.5]], "relaxed_in": "r²SCAN", "before_relaxation": {"source": "a calculated one from the Alexandria database", "space_group": "R-3m", "cell": {"a": 4.603, "c": 14.474}, "sites": [["Ca", "3a", 0, 0, 0], ["Ag", "6c", 0, 0, 0.2096], ["Al", "3b", 0, 0, 0.5]]}}, "notes_on_the_results": {"notes": ["Another structure of this formula, one from Alexandria in space group Pnma, lies 45 meV per atom below the crystal. That structure has a formation energy of −0.290 eV per atom and 21.1 Å³ per atom, and is listed with 16 atoms in its primitive cell. On its own mesh of k-points, that structure's gap is zero in r²SCAN.", "No lower state came from starting with parallel spins."]}, "run_times": {"relaxation_and_ground_state": ["The learned potential PET-MAD, first guess at the structure, which DFT may not use (4 atoms): 12 s on 4 vCPUs (Intel Xeon).", "r²SCAN single point, 4 runs (4 atoms): from 4 s (100 k-points, spin-polarised) to 6 s (432 k-points, spin-polarised, light settings) on 4 vCPUs (Intel Xeon), summing to 20 s.", "r²SCAN relaxation (4 atoms, 448 k-points, 6 steps): 10 s on 4 vCPUs (Intel Xeon).", "r²SCAN relaxation (4 atoms, 2,560 k-points, 5 steps): 8 s on 16 vCPUs (AMD EPYC).", "r²SCAN single point with band energies (4 atoms, 675 k-points, bands at 264 k-points): 12 s on 4 vCPUs (Intel Xeon).", "Together these used 5.7 vCPU-minutes."]}}